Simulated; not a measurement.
{"formula": "RbGa2P5O16", "space_group": "Pc", "property": "relaxed structure and formation energy", "method": {"name": "r²SCAN", "program": "dft", "known_error": "On oxides and halides in our tests, it missed measured formation enthalpies by 0.07 eV per atom and volumes by 1% on average. Its competing phases and elements may have used any of our builds. Put on one zero, their energies agreed within 0.13 meV per atom in nine of ten, but about one magnetic run in fifty ended in another state."}, "notes": ["A learned potential took the relaxation's first steps, and DFT finished it. No distortion of lower symmetry was looked for, except any that an order of spins or orbitals brings, so the crystal may be unstable against one.", "The hull is built from a list of measured and predicted phases of these elements, in the same method. Most of those were relaxed by a learned potential and then loosely by DFT, which in a few left the potential's cell as it was.", "A label such as Ga1 counts that element's sites, in the structure's order.", "The formation energy is relative to bcc Rb, α-Ga, black P (measured enthalpies usually start from red P or else from white P, which lies higher) and O₂ molecules.", "Our list of phases has no other structure of this formula, so none was compared.", "The gap in r²SCAN is typically 20 to 30% too narrow, by our tests."], "values": {"formation_energy_eV_per_atom": -2.347, "energy_above_hull_meV_per_atom": 0, "cohesive_energy_eV_per_atom": 5.21, "band_gap_eV": 5.51, "gap_is_direct": true, "least_direct_gap_eV": 5.51, "density_g_per_cm3": 3.27, "volume_Å3_per_atom": 13.47, "magnetic_order": "none", "dimensions_of_bonding": 3, "is_polar": true, "nearest_neighbours_Å": {"P–O": 1.48, "Ga–O": 1.89, "Rb–O": 3.04}, "neighbours": {"Rb": "11 O at 3.04 to 3.64 Å [3 more O at 3.79 to 3.88 Å]", "Ga1 and Ga2": "6 O at 1.89 to 2.07 Å [GaO₆ octahedron, angles 83 to 99°]", "P1, P2, P3, P4 and P5": "4 O at 1.48 to 1.64 Å", "O1, O3 and O13": "1 P at 1.49 to 1.50 Å and 1 Ga at 1.91 to 2.03 Å (P–O–Ga 129 to 149°)", "O2, O4, O11, O12, O14, O15 and O16": "1 P at 1.50 to 1.52 Å, 1 Ga at 1.89 to 2.06 Å (P–O–Ga 120 to 144°) and 1 Rb at 3.04 to 3.36 Å", "O5 and O9": "1 P at 1.48 to 1.50 Å, 1 Ga at 2.00 to 2.07 Å (P–O–Ga 128 to 170°) and 1 Rb at 3.56 to 3.57 Å", "O6, O8 and O10": "2 P at 1.56 to 1.64 Å (122 to 127° apart)", "O7": "2 P at 1.61 Å (129° apart) and 1 Rb at 3.64 Å"}, "shortest_distances_of_other_pairs_Å": {"Rb–P": 3.71}, "lowest_mixture_of_other_formulas": [{"formula": "GaP3O9", "space_group": "Cc", "share_of_atoms": 0.542, "formation_energy_eV_per_atom": -2.287, "structure_is_from": "the Materials Project"}, {"formula": "RbGaP2O7", "space_group": "P2_1/c", "share_of_atoms": 0.458, "formation_energy_eV_per_atom": -2.408, "structure_is_by_analogy": true}], "energy_above_that_mixture_meV_per_atom": -5}, "measured": ["Measured at an unlisted temperature: a = 7.406 Å, b = 9.215 Å, c = 10.182 Å and β = 112.08° (Lesage et al., Solid State Sciences 6, 697, 2004; COD 1534531). The relaxed volume is 0.4% larger. In the measured cell, the relaxed fractional coordinates put every atom within 0.07 Å of its measured place.", "Measured: volume 13.42 Å³/atom (diffraction)."], "structure": {"cell": {"a": 7.41, "b": 9.221, "c": 10.209, "beta": 112.09}, "sites": [["Rb", "2a", 0.0032, 0.2033, 0.0069], ["Ga", "2a", 0.0625, 0.3687, 0.6021], ["Ga", "2a", 0.6218, 0.1384, 0.2094], ["P", "2a", 0.3755, 0.137, 0.6115], ["P", "2a", 0.4241, 0.2944, 0.8686], ["P", "2a", 0.477, 0.4565, 0.2284], ["P", "2a", 0.7136, 0.126, 0.5397], ["P", "2a", 0.8771, 0.4156, 0.2693], ["O", "2a", 0.1745, 0.1976, 0.5464], ["O", "2a", 0.2058, 0.2953, 0.8058], ["O", "2a", 0.3058, 0.4788, 0.6134], ["O", "2a", 0.3817, 0.024, 0.139], ["O", "2a", 0.4736, 0.2974, 0.2569], ["O", "2a", 0.4923, 0.177, 0.5169], ["O", "2a", 0.4995, 0.2156, 0.7582], ["O", "2a", 0.5075, 0.4554, 0.8715], ["O", "2a", 0.5255, 0.2295, 0.0093], ["O", "2a", 0.6657, 0.4941, 0.198], ["O", "2a", 0.701, 0.0626, 0.3997], ["O", "2a", 0.7662, 0.0116, 0.655], ["O", "2a", 0.8342, 0.2614, 0.586], ["O", "2a", 0.8476, 0.2537, 0.2507], ["O", "2a", 0.9531, 0.4637, 0.4218], ["O", "2a", 0.9924, 0.4659, 0.1841]], "relaxed_in": "r²SCAN", "before_relaxation": {"source": "a measured one from the Crystallography Open Database", "space_group": "Pc", "cell": {"a": 7.406, "b": 9.215, "c": 10.182, "beta": 112.08}, "sites": [["Rb", "2a", 0, 0.2018, 0], ["Ga", "2a", 0.062, 0.3691, 0.6008], ["Ga", "2a", 0.622, 0.1384, 0.2097], ["P", "2a", 0.3758, 0.1371, 0.6114], ["P", "2a", 0.4241, 0.2944, 0.8687], ["P", "2a", 0.4773, 0.4569, 0.2286], ["P", "2a", 0.714, 0.1267, 0.5402], ["P", "2a", 0.8767, 0.4152, 0.2676], ["O", "2a", 0.1752, 0.1973, 0.5457], ["O", "2a", 0.2057, 0.2962, 0.8049], ["O", "2a", 0.3062, 0.4794, 0.6137], ["O", "2a", 0.3821, 0.0233, 0.1388], ["O", "2a", 0.4751, 0.2981, 0.2571], ["O", "2a", 0.492, 0.1774, 0.5171], ["O", "2a", 0.4991, 0.2156, 0.7582], ["O", "2a", 0.5082, 0.4551, 0.8722], ["O", "2a", 0.5224, 0.2296, 0.0089], ["O", "2a", 0.6654, 0.4944, 0.1979], ["O", "2a", 0.7005, 0.0633, 0.4001], ["O", "2a", 0.765, 0.012, 0.6553], ["O", "2a", 0.8345, 0.261, 0.5867], ["O", "2a", 0.8462, 0.2543, 0.2483], ["O", "2a", 0.9539, 0.4624, 0.4205], ["O", "2a", 0.9915, 0.4664, 0.1829]]}}, "notes_on_the_results": {"notes": ["Through its 6 O, each Ga shares corners with 6 P. Through their 4 O, P1 to P3 each share corners with 2 Ga and 2 P (P–O–P 122 to 129°). Through their 4 O, P4 and P5 each share corners with 3 Ga and 1 P (P–O–P 126 to 127°). That count leaves out Rb.", "The relaxed crystal is itself among the listed phases, one from the Materials Project, and the Materials Project or the COD lists a sample in its space group.", "No moments survive from a start with parallel spins.", "The band gap is direct, at Γ."]}, "run_times": {"relaxation_and_ground_state": ["The learned potential PET-MAD, first guess at the structure, which DFT may not use (48 atoms): 26 s on 4 vCPUs (AMD EPYC).", "r²SCAN single point, 2 runs (48 atoms): 24 s (20 k-points, spin-polarised) and 37 s (60 k-points) on 16 vCPUs (AMD EPYC).", "r²SCAN relaxation (48 atoms, 20 k-points, 7 steps): 30 s on 16 vCPUs (AMD EPYC).", "r²SCAN single point with band energies, 2 runs (48 atoms, 20 k-points): 20 s (bands at 5 k-points) and 65 s (bands at 68 k-points) on 16 vCPUs (AMD EPYC).", "Together these used 49 vCPU-minutes."]}}